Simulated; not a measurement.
{"formula": "Y2AgAu3Zn4", "space_group": "P-4m2", "property": "optical response and colour of a metal", "method": {"name": "r²SCAN", "program": "dft", "known_error": "In our tests on 21 metals, its reflectance near 633 nm missed the measured one by 4 percentage points in the median, but by 19 to 28 in copper, TiN and AuAl₂, and in an earlier test by 38 in VN."}, "notes": ["The spectrum is that of independent particles, without local fields or spin–orbit coupling. The free electrons' damping isn't calculated, but taken as 0.1 eV. The transitions between bands are smeared by 0.1 eV, and their lifetimes, which would smooth peaks and dips, are left out.", "A reflectance is a flat surface's at normal incidence, and the colour is that of its mirror reflection in daylight. They and ε are means over polarisations. The film is free-standing and has that mean ε, and the sunlight is AM1.5G. The sphere is far smaller than the wavelength, and a value for a range is a mean over photon energy.", "r²SCAN puts the filled d bands of Au too high, so any transitions from them begin too low, in a true metal by some tenths of an eV.", "The lowest plasmon is taken as the first energy at which ε₁ rises through zero with an ε₂ under 2, or under 5 if that zero is sharp. The strongest peak of energy loss can lie far higher. Over 8 eV ε₁ often grazes zero, so the plasmon can be many eV wide, and another zero could have counted. Its energy hasn't been tested against measurement."], "structure": {"cell": {"a": 4.075, "c": 11.581}, "sites": [["Y", "2g", 0, 0.5, 0.2553], ["Ag", "1a", 0, 0, 0], ["Au", "1b", 0.5, 0.5, 0], ["Au", "2g", 0, 0.5, 0.6442], ["Zn", "1c", 0.5, 0.5, 0.5], ["Zn", "1d", 0, 0, 0.5], ["Zn", "2g", 0, 0.5, 0.8612]], "relaxed_in": "r²SCAN", "starting_structure": "a calculated one from the Alexandria database"}, "values": {"unscreened_plasma_energy_of_free_electrons_eV": 5.5, "least_unscreened_plasma_energy_over_polarisations_eV": 4.25, "polarisation_of_plasmon_and_onset": "across c", "lowest_plasmon_eV": 10.64, "interband_onset_eV": null, "reflectance_percent": {"450 nm": 48, "550 nm": 69, "633 nm": 76, "650 nm": 78}, "permittivity_at_633_nm": {"ε1": -13, "ε2": 8.4}, "interband_ε2": {"0.5 eV": 116, "0.75 eV": 56, "1 eV": 33, "1.25 eV": 21, "1.5 eV": 21, "2 eV": 7.8, "3 eV": 5.9, "5 eV": 6.8}, "plasmonic_quality_−ε1/ε2_at_633_nm": 1.6, "colour_CIELAB": {"L*": 86, "a*": 0, "b*": 19, "C*": 19}, "sunlight_absorbed_by_an_opaque_piece_percent": 27, "daylight_through_a_10_nm_film_percent": 44, "width_of_hyperbolic_range_eV": 0.0, "absorption_of_a_small_sphere_in_water_um2_per_um3": {"400 to 700 nm": 32, "700 to 1350 nm": 3.1}, "mean_interband_ε2_from_800_to_2500_nm": 42}, "ground_state": {"method": "r²SCAN", "program": "dft", "energy_above_hull_meV_per_atom": 45, "magnetic_order": "none"}, "notes_on_the_results": {"notes": ["The free electrons' plasma energy is 5.50 eV (6.0 across c and 4.2 along c). The plasmon is given for light polarised across c, where the crystal conducts best. With the transitions between bands, the lowest plasmon lies at 10.64 eV, where that polarisation's ε₁ rises through zero and ε₂, with the free electrons' part, is 1.5.", "Up to 8 eV, the mean ε₂ of the transitions between bands has a local peak of 8.1 at 3.7 eV. For light polarised across c, the ε₂ of the transitions between bands is already over 1 at 0.3 eV, the lowest energy that is looked at, so no onset is given. A clear window, in which it stays under 1 just above the plasmon, is looked for only where the plasmon lies under 5 eV.", "Between 0.5 and 5 eV, a small sphere of it in water absorbs with its most prominent peak at 2.87 eV, where its cross-section for each volume is 47 μm² per μm³ and ε is −3.1 + 6.0i for the polarisation that absorbs most. By 5 eV that cross-section has risen further, to 70. The sphere's plasmon needs ε₁ near −3.5 and a small ε₂.", "From 2.90 eV to 4.10 eV, ε₁ is negative for one polarisation and positive for another. But to count as hyperbolic it has to be larger in size than ε₂ in both, and no such range is 0.05 eV wide. Within that stretch it comes nearest at 3.66 eV, where ε is −1.8 + 7.2i across c and 2.6 + 10i along c."]}, "run_times": {"this_property": ["r²SCAN single point with independent-particle optics (10 atoms, 324 k-points, 162-point k-mesh for the optics, 144 bands, k·p interpolation between the k-points): 80 s on 4 vCPUs (AMD EPYC)."]}}